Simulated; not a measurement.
{"formula": "TlAgGeBr4", "space_group": "P2_1/m", "property": "orbital make-up of the electronic states", "method": {"name": "r²SCAN+rVV10, with Löwdin's projections of the states", "program": "our DFT code", "known_error": "In our tests on 61 crystals, our DFT code and VASP agreed within 0.05 eV on a centre and 1 point on a share nine times in ten, but another choice of orbitals often changes a share by 10 to 60% of itself, and typically moves a centre by 0.1 eV, or by 0.3 for an early metal's d and 0.7 for a metal's p."}, "notes": ["Our DFT code projects the states on free atoms' orbitals, made orthogonal by Löwdin's method, and our own script averages over energy, so counts and shares are approximate.", "A shell's centre is the mean energy of the middle 80% of its filled states, over all its element's atoms, and its marks are the means around their 10% and 90% points. Its count includes its share of the bonds, so a formally empty shell has one too.", "Energies are from the valence-band top, and states are counted down to −12 eV, or −17 for Tl 6s, Tl 6p, Ge 4s, Ge 4p and Br 4p. A shell may have gaps between its marks, so its centre is a mean and needn't be a level. Weight in a distant band can pull a mark far out, and the centre too.", "The shares of the highest filled and the lowest empty state are means over any states that are degenerate with them. Those within 0.3 eV can differ, since a flatter band nearby can outweigh that state.", "The rest of the states lies in shells that aren't named, such as most elements' outer s, or in no orbital, as between the atoms. Most metals' empty p shells aren't projected on, so their neighbours' counts and shares take in part of that weight.", "These states are calculated without spin–orbit coupling, which would split Br 4p and Tl 6p.", "The remaining notes are on the crystal's structure and ground state.", "r²SCAN+rVV10 puts Cu's and Ag's filled d levels too high, so such a compound's gap is typically 1 to 2 eV too narrow, and can close."], "caution": "The crystal's structure or ground state is in some doubt; see the notes after the results.", "structure": {"cell": {"a": 6.487, "b": 7.122, "c": 9.043, "beta": 92.59}, "sites": [["Tl", "2e", 0.2837, 0.25, 0.455], ["Ag", "2e", 0.0526, 0.25, 0.8156], ["Ge", "2e", 0.6985, 0.25, 0.0384], ["Br", "2e", 0.0873, 0.25, 0.1121], ["Br", "2e", 0.8244, 0.25, 0.5777], ["Br", "4f", 0.3956, 0.4997, 0.7835]], "relaxed_in": "r²SCAN+rVV10", "starting_structure": "a calculated one from the Alexandria database"}, "values": {"filled_shells": {"Tl 6s": {"electrons_per_atom": 2.0, "centre_eV": -3.84, "lower_mark_eV": -5.0, "upper_mark_eV": -0.9}, "Tl 6p": {"electrons_per_atom": 0.8, "centre_eV": null, "lower_mark_eV": null, "upper_mark_eV": -0.9}, "Ag 4d": {"electrons_per_atom": 9.9, "centre_eV": -2.47, "lower_mark_eV": -3.6, "upper_mark_eV": -0.9}, "Ge 4s": {"electrons_per_atom": 1.9, "centre_eV": -6.21, "lower_mark_eV": -10.1, "upper_mark_eV": -0.5}, "Ge 4p": {"electrons_per_atom": 1.8, "centre_eV": null, "lower_mark_eV": null, "upper_mark_eV": -1.1}, "Br 4p": {"electrons_per_atom": 5.3, "centre_eV": -2.19, "lower_mark_eV": -4.3, "upper_mark_eV": -0.6}}, "shares_within_0.3_eV_of_the_valence_band_top_percent": {"Br 4p": 59, "Ag 4d": 18, "Ge 4s": 11, "Tl 6s": 5, "Ge 4p": 4, "Tl 6p": 1, "the rest": 2}, "shares_within_0.3_eV_of_the_conduction_band_bottom_percent": {"Ge 4p": 39, "Tl 6p": 26, "Br 4p": 12, "Ag 4d": 2, "Ge 4s": 1, "the rest": 20}, "shares_of_the_highest_filled_state_percent": {"Br 4p": 62, "Ge 4s": 15, "Ag 4d": 11, "Tl 6s": 6, "Ge 4p": 4, "the rest": 2}, "shares_of_the_lowest_empty_state_percent": {"Ge 4p": 39, "Tl 6p": 27, "Br 4p": 11, "Ag 4d": 2, "Ge 4s": 1, "the rest": 21}}, "ground_state": {"method": "r²SCAN+rVV10", "program": "our DFT code", "energy_above_hull_meV_per_atom": 47, "magnetic_order": "none"}, "notes_on_the_results": {"notes": ["Part of Tl 6p lies far down, among the s bands, which pull its lower mark down to −14.5 eV, and can pull its centre too, which comes out at −4.41 eV, so neither is given as a value.", "Part of Ge 4p lies far down, among the s bands, which pull its lower mark down to −13.3 eV, and can pull its centre too, which comes out at −4.00 eV, so neither is given as a value.", "The remaining notes are on the crystal's structure and ground state.", "The crystal's strongest bonds, judged by their lengths, formed layers before its relaxation, and now form a three-dimensional network."]}, "run_times": {"this_property": ["Our DFT code, r²SCAN+rVV10 single point with density of states (14 atoms, 48 k-points, 432-point k-mesh for the density of states): 45 s on 16 vCPUs (Intel Xeon)."]}}